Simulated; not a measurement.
{"material": "amorphous SiO₂/largely crystalline HfO₂ with an oxide layer of 50% Dy and 50% Pr", "family": "dipole layers between amorphous silica and largely crystalline hafnia", "design": {"dopant": "Pr", "codopant": "Dy", "share": 50}, "added_cations_1e14_per_cm2": {"Dy": 3.63, "Pr": 3.63}, "method": "Learned potentials made this structure. NEP89 quenched the two films, and PET-MAD relaxed them, and then, with every mass set to 25 u, melted the middle of the stack at 5000 K, held it at 3200 K for 4.5 ps, cooled it to 1400 K in 9 ps and then to 100 K, and relaxed it. r²SCAN in our DFT code at 500 eV (PAW, Γ point, dipole correction) then relaxed it for up to 12 steps, towards 0.12 eV/Å. Atoms tagged 0 stayed where the potentials put them, and those tagged 2 moved as one body. The undoped stacks' and crystalline oxides' values were calculated beforehand in our DFT code, with the same PAW files. A threshold shift is the vacuum step of a blank, which is the same stack with a layer of HfO₂, less this stack's. The learned potential is poor for open 4f shells, so it melted Y in place of Dy, and only the DFT relaxation tells the two apart. There Dy is trivalent, with its 4f electrons held in the core, so their levels are left out of the gap. The learned potential is poor for open 4f shells, so it melted La in place of Pr, and only the DFT relaxation tells the two apart. There Pr is trivalent, with its 4f electrons held in the core, so their levels are left out of the gap.", "check_against_measurements": "This method missed its check: for six elements, differences between mean shifts were 0.32 V off, where 0.25 was allowed and predicting no change gives 0.44. That supports a large change's direction, and not its size. The other quantities are unchecked. Measured with Dy alone, in other stacks: about −0.25 V from a 1 nm cap, of which an unknown share reached the interface (Van Elshocht et al., Journal of Vacuum Science and Technology B 27, 209, 2009). No measured shift was compared for Pr.", "limits": "There is no silicon channel, gate metal or fixed charge, and the layer was put at the interface by hand. The potentials have no explicit long-range electrostatics. PET-MAD's energies favour large dipoles more than r²SCAN's do, so it probably exaggerates differences between layers. The slab's free faces can set its gap. The melt's height is fixed by an assumed volume for each oxide, which the added thickness mostly repeats.", "note": "This is one small glass. Its step scatters from glass to glass by 0.6 to 1.2 V, depending on the layer, so only the mean of many is a prediction. A state's shares are as our DFT code divides it among the atoms, and another division would give other shares.", "caution": "Some of these results are doubtful; see the notes after them.", "zero_of_the_shifts": "The blank only adds HfO₂ to HfO₂, which should shift nothing, yet its vacuum step lies 0.26 ± 0.05 V from that of the stack with no layer, for an unknown cause. So the zero of these shifts is unsure by about that much, and those from the blank were mostly more negative than the measured ones.", "threshold_shift_of_all_cells_V": {"mean": -0.549, "standard_error": 0.068, "cells": 128, "mean_from_the_stack_with_no_layer": -0.284}, "r2SCAN": {"vacuum_step_hafnia_less_silica_eV": -1.141, "slab_gap_eV": 4.108, "highest_filled_state_shares": {"O": 0.93, "Si": 0.01, "Hf": 0.01, "Dy": 0.02, "Pr": 0.03}, "lowest_empty_state_shares": {"O": 0.4, "Si": 0.0, "Hf": 0.58, "Dy": 0.0, "Pr": 0.01}, "threshold_shift_V": -0.088, "largest_force_left_eV_per_angstrom": 0.094, "dopants": {"Dy": {"effective_coordination_number": 4.81, "oxygen_bond_angstrom": 2.256, "share_of_its_oxygens_on_Si": 0.29, "share_of_its_oxygens_on_Hf": 0.53}, "Pr": {"effective_coordination_number": 5.05, "oxygen_bond_angstrom": 2.394, "share_of_its_oxygens_on_Si": 0.47, "share_of_its_oxygens_on_Hf": 0.4}}, "Si_O_Si_bridges": 42, "oxygens_on_one_Si": 12, "O_O_bonds": 0}, "structure_from_the_learned_potentials": {"cell_angstrom": [10.5, 10.5, 29.0], "elements": "O Si O O Si Si O O O O O Si O Si O Si O O Si O O O O Si Si O Si O Si O Si O O O Si Si O O Si O O O Si O Si O Si Si Si O O O Si Si O O O Si O O O O O O O Si O O O O O O O O O Hf Hf O O O O O O O O Hf O O O O O O O Hf O O O O O O Hf Hf O O O O Hf O Hf Hf O O O Hf Hf O O O O Hf O O O Hf O Hf O O O Hf Hf Hf O Hf O Hf O Hf Hf Hf Hf O O Hf O Dy O Pr O O O Pr Pr Dy O O O O Dy O Dy O Pr O", "tags": "10000011001001100010110110111100101010111001000100110000111000100000101021221112222212211222121221111221111112211112122111212222222222111122111111111111111111111111", "positions_angstrom": [[8.442, 9.415, 9.448], [5.124, 1.172, 6.05], [5.323, 3.706, 8.388], [8.865, 1.651, 5.753], [7.66, 2.62, 6.272], [10.136, 1.412, 6.723], [6.489, 4.138, 11.427], [4.252, 0.308, 10.114], [8.237, 4.099, 6.02], [4.528, 6.225, 8.394], [10.176, 6.749, 12.804], [8.641, 9.618, 7.88], [7.549, 8.554, 5.029], [1.302, 7.805, 19.206], [2.344, 2.319, 11.188], [0.167, 6.698, 8.414], [8.772, 8.165, 7.178], [3.753, 8.69, 8.855], [3.073, 10.111, 9.265], [9.89, 0.076, 7.602], [2.341, 4.821, 12.032], [5.199, 1.174, 12.499], [0.75, 8.021, 7.618], [9.406, 6.661, 11.323], [1.312, 1.01, 11.154], [2.434, 0.303, 7.914], [7.324, 8.71, 10.382], [8.22, 7.804, 11.408], [2.069, 3.912, 10.749], [3.279, 4.255, 9.726], [5.025, 7.752, 8.439], [9.002, 6.321, 5.21], [6.226, 1.771, 10.1], [10.246, 2.674, 7.752], [8.037, 3.792, 11.286], [6.013, 2.256, 8.585], [0.932, 0.701, 12.685], [3.163, 4.462, 6.991], [10.124, 2.786, 9.412], [8.364, 5.032, 14.308], [6.556, 9.868, 11.172], [3.552, 1.296, 5.67], [1.809, 5.321, 6.689], [0.531, 6.33, 19.415], [9.44, 5.14, 6.238], [1.423, 5.681, 8.242], [2.34, 0.419, 6.304], [9.465, 6.205, 14.351], [8.935, 7.883, 5.57], [7.305, 10.165, 7.156], [0.08, 1.423, 10.17], [8.49, 2.792, 12.503], [4.047, 4.688, 8.383], [1.264, 8.144, 6.069], [5.156, 1.198, 7.688], [0.493, 4.634, 5.968], [6.246, 7.87, 9.516], [5.537, 0.614, 11.028], [8.649, 3.162, 9.914], [9.471, 5.82, 7.716], [0.996, 1.225, 5.898], [10.416, 8.448, 5.165], [8.828, 5.208, 11.318], [2.024, 6.709, 5.822], [6.22, 2.295, 5.56], [6.49, 9.203, 6.107], [7.465, 2.416, 7.876], [5.609, 8.139, 6.963], [10.306, 6.995, 9.987], [2.268, 9.375, 5.782], [0.637, 3.924, 10.002], [5.518, 10.246, 5.373], [4.37, 5.042, 23.921], [1.997, 2.754, 17.013], [6.854, 10.291, 22.154], [8.329, 3.292, 23.541], [9.026, 6.851, 19.764], [2.782, 8.012, 19.826], [5.338, 8.565, 20.209], [1.604, 3.288, 22.155], [4.372, 8.54, 23.918], [6.851, 3.292, 22.158], [9.577, 3.3, 21.953], [4.372, 1.541, 23.918], [1.328, 7.849, 17.607], [5.739, 5.042, 22.448], [4.33, 10.293, 21.961], [3.007, 1.85, 19.964], [6.082, 3.046, 14.599], [1.604, 6.788, 22.157], [1.93, 1.536, 23.968], [9.624, 1.544, 23.907], [5.451, 1.504, 20.334], [0.491, 5.039, 22.44], [8.186, 7.175, 18.035], [7.184, 8.543, 23.969], [1.929, 5.036, 23.97], [5.358, 6.946, 18.121], [0.239, 8.697, 20.121], [8.076, 8.685, 20.06], [8.102, 3.015, 14.393], [0.494, 8.537, 22.438], [4.326, 6.794, 21.963], [5.466, 5.032, 20.391], [3.212, 4.963, 19.058], [0.389, 3.552, 18.857], [4.326, 3.414, 19.815], [0.328, 0.102, 15.557], [4.058, 10.339, 19.791], [0.494, 1.538, 22.437], [7.185, 1.54, 23.968], [1.647, 8.398, 14.44], [7.979, 10.373, 18.015], [6.691, 1.442, 18.673], [1.486, 1.716, 18.678], [1.93, 8.54, 23.969], [5.219, 6.126, 14.656], [6.853, 6.791, 22.159], [1.607, 10.289, 22.152], [9.23, 1.077, 16.578], [5.41, 10.379, 18.335], [6.266, 8.823, 16.304], [9.623, 5.044, 23.914], [9.206, 3.146, 19.773], [9.624, 8.54, 23.909], [8.33, 6.79, 23.542], [4.324, 3.297, 21.963], [9.577, 6.792, 21.953], [7.182, 5.041, 23.971], [3.075, 3.287, 23.547], [8.331, 10.29, 23.539], [5.742, 1.541, 22.447], [9.58, 10.292, 21.953], [3.077, 10.288, 23.545], [8.059, 1.432, 20.192], [6.526, 7.623, 14.802], [0.17, 1.489, 20.367], [6.678, 8.514, 18.303], [3.076, 6.787, 23.547], [5.742, 8.542, 22.446], [9.3, 10.324, 19.788], [8.632, 7.587, 14.656], [8.519, 4.964, 19.991], [4.36, 6.657, 19.75], [9.846, 2.627, 15.417], [1.805, 2.044, 14.945], [5.854, 8.984, 13.676], [10.367, 9.359, 13.663], [2.871, 5.705, 16.252], [5.411, 2.982, 18.165], [1.897, 10.157, 10.404], [2.365, 6.158, 14.118], [4.701, 3.53, 12.626], [5.54, 0.338, 14.659], [0.244, 5.8, 15.246], [8.332, 2.52, 17.884], [2.601, 10.416, 18.391], [10.453, 0.433, 18.136], [1.276, 5.142, 17.512], [3.392, 0.512, 15.281], [2.114, 9.497, 16.357], [7.752, 0.975, 15.19], [4.723, 4.455, 16.239], [3.217, 3.628, 14.436]]}, "structure_after_r2SCAN": {"cell_angstrom": [10.5, 10.5, 29.0], "elements": "O Si O O Si Si O O O O O Si O Si O Si O O Si O O O O Si Si O Si O Si O Si O O O Si Si O O Si O O O Si O Si O Si Si Si O O O Si Si O O O Si O O O O O O O Si O O O O O O O O O Hf Hf O O O O O O O O Hf O O O O O O O Hf O O O O O O Hf Hf O O O O Hf O Hf Hf O O O Hf Hf O O O O Hf O O O Hf O Hf O O O Hf Hf Hf O Hf O Hf O Hf Hf Hf Hf O O Hf O Dy O Pr O O O Pr Pr Dy O O O O Dy O Dy O Pr O", "tags": "10000011001001100010110110111100101010111001000100110000111000100000101021221112222212211222121221111221111112211112122111212222222222111122111111111111111111111111", "positions_angstrom": [[8.435, 9.454, 9.448], [5.124, 1.172, 6.05], [5.323, 3.706, 8.388], [8.865, 1.651, 5.753], [7.66, 2.62, 6.272], [10.136, 1.412, 6.723], [6.242, 4.204, 11.194], [4.225, 0.324, 10.105], [8.237, 4.099, 6.02], [4.528, 6.225, 8.394], [10.027, 6.614, 12.689], [8.641, 9.618, 7.88], [7.549, 8.554, 5.029], [0.719, 7.63, 18.713], [2.266, 2.3, 11.113], [0.167, 6.698, 8.414], [8.772, 8.165, 7.178], [3.753, 8.69, 8.855], [3.066, 10.105, 9.258], [9.89, 0.076, 7.602], [2.288, 4.812, 11.934], [5.093, 1.242, 12.476], [0.75, 8.021, 7.618], [9.28, 6.655, 11.217], [1.234, 1.006, 11.064], [2.434, 0.303, 7.914], [7.286, 8.791, 10.376], [8.213, 7.907, 11.403], [2.01, 3.887, 10.674], [3.222, 4.21, 9.664], [5.025, 7.752, 8.439], [9.002, 6.321, 5.21], [6.227, 1.781, 10.09], [10.246, 2.674, 7.752], [7.787, 3.859, 11.131], [6.013, 2.256, 8.585], [0.779, 0.709, 12.57], [3.163, 4.462, 6.991], [10.041, 2.803, 9.395], [7.961, 5.17, 14.15], [6.562, 9.971, 11.161], [3.552, 1.296, 5.67], [1.809, 5.321, 6.689], [-0.025, 6.14, 18.857], [9.44, 5.14, 6.238], [1.423, 5.681, 8.242], [2.34, 0.419, 6.304], [9.196, 6.215, 14.197], [8.935, 7.883, 5.57], [7.305, 10.165, 7.156], [-0.006, 1.415, 10.099], [8.206, 2.921, 12.402], [4.047, 4.688, 8.383], [1.264, 8.144, 6.069], [5.156, 1.198, 7.688], [0.493, 4.634, 5.968], [6.232, 7.914, 9.525], [5.491, 0.678, 11.029], [8.567, 3.185, 9.864], [9.471, 5.82, 7.716], [0.996, 1.225, 5.898], [10.416, 8.448, 5.165], [8.532, 5.305, 11.088], [2.024, 6.709, 5.822], [6.22, 2.295, 5.56], [6.49, 9.203, 6.107], [7.465, 2.416, 7.876], [5.609, 8.139, 6.963], [10.272, 7.02, 9.966], [2.268, 9.375, 5.782], [0.548, 3.942, 9.992], [5.518, 10.246, 5.373], [3.837, 4.858, 23.491], [1.492, 2.562, 16.702], [6.322, 10.107, 21.724], [7.796, 3.108, 23.111], [8.511, 6.651, 19.306], [2.212, 7.693, 19.304], [4.802, 8.381, 19.747], [1.072, 3.104, 21.725], [3.839, 8.356, 23.488], [6.319, 3.109, 21.728], [9.044, 3.116, 21.523], [3.84, 1.357, 23.488], [0.614, 7.904, 17.162], [5.207, 4.858, 22.018], [3.797, 10.11, 21.531], [2.53, 1.674, 19.602], [5.814, 3.314, 14.578], [1.072, 6.604, 21.727], [1.397, 1.352, 23.538], [9.092, 1.36, 23.477], [4.978, 1.317, 19.886], [-0.042, 4.855, 22.01], [7.635, 6.941, 17.58], [6.651, 8.359, 23.539], [1.396, 4.852, 23.54], [4.876, 6.715, 17.682], [-0.294, 8.478, 19.728], [7.542, 8.49, 19.594], [7.761, 3.086, 14.281], [-0.039, 8.354, 22.008], [3.793, 6.61, 21.533], [4.961, 4.856, 19.969], [2.753, 4.738, 18.628], [-0.057, 3.377, 18.595], [3.848, 3.223, 19.401], [-0.12, -0.038, 15.157], [3.622, 10.208, 19.36], [-0.038, 1.354, 22.007], [6.652, 1.357, 23.538], [1.393, 8.319, 14.089], [7.514, 10.196, 17.58], [6.225, 1.281, 18.216], [0.993, 1.532, 18.353], [1.397, 8.356, 23.539], [4.799, 6.018, 14.197], [6.321, 6.607, 21.729], [1.074, 10.105, 21.722], [8.816, 0.9, 16.185], [4.942, 10.21, 17.852], [5.862, 8.607, 15.84], [9.09, 4.86, 23.484], [8.7, 2.971, 19.36], [9.092, 8.356, 23.479], [7.798, 6.606, 23.112], [3.792, 3.113, 21.533], [9.044, 6.609, 21.523], [6.65, 4.857, 23.541], [2.542, 3.104, 23.117], [7.798, 10.106, 23.109], [5.209, 1.357, 22.017], [9.048, 10.108, 21.523], [2.544, 10.104, 23.114], [7.557, 1.241, 19.761], [6.258, 7.398, 14.359], [-0.353, 1.275, 19.965], [6.188, 8.325, 17.88], [2.544, 6.604, 23.117], [5.21, 8.358, 22.016], [8.794, 10.134, 19.358], [8.436, 7.653, 14.394], [7.995, 4.783, 19.562], [3.831, 6.466, 19.324], [9.467, 2.556, 15.224], [1.587, 1.932, 14.602], [5.584, 8.76, 13.262], [10.101, 9.26, 13.255], [2.479, 5.735, 16.089], [4.953, 2.836, 17.762], [1.854, 10.148, 10.359], [2.088, 6.106, 13.922], [4.551, 3.674, 12.653], [5.204, 0.017, 14.46], [-0.084, 5.658, 15.074], [7.875, 2.374, 17.494], [2.136, 10.246, 18.05], [9.998, 0.239, 17.748], [0.826, 4.825, 17.081], [3.068, 0.374, 14.984], [1.638, 9.394, 16.002], [7.271, 0.971, 14.889], [4.412, 4.575, 16.132], [2.901, 3.597, 14.356]]}, "notes_on_the_results": {"known_limit": "Where our DFT code holds a lanthanide's 4f shell in the core, it uses pslibrary's PAW files with an added f projector. That projector was set by agreement with VASP, so a repeat in VASP isn't wholly independent. "}, "run_times": ["melt and quench of 2 cells with the learned potential PET-MAD, 64 runs (164 atoms): 3,172 to 6,674 s each on 4 vCPUs (AMD EPYC, Intel Xeon).", "r²SCAN relaxation in our DFT code, 128 runs (164 atoms): 151 to 1,107 s each on 16 vCPUs (AMD EPYC, Intel Xeon).", "HSE06 single point in our DFT code, 4 runs (164 atoms): 592 to 872 s each on 16 vCPUs (AMD EPYC, Intel Xeon)."]}